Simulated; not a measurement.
{"formula": "KBi(NO3)Cl3", "space_group": "P2_1/c", "property": "elastic stiffness", "method": {"name": "r²SCAN, from the stresses under strains of about 1% with the atoms relaxed, at 0 K", "program": "dft", "known_error": "In our tests of r²SCAN on semiconductors and insulators without moments, the bulk modulus was typically 6% from the measured one (167 crystals), and the shear modulus 4%, mostly too high (57)."}, "notes": ["The constants are the independent ones, in Voigt's notation, with x along a and y in the plane of a and b.", "The first three moduli are a polycrystal's, as Hill's means of Reuss's and Voigt's bounds, and they give the sound speeds and the Debye temperature. The hydrostatic bulk modulus is a single crystal's, in the limit of zero pressure. The minimum conductivity is Cahill's estimate of what vibrations alone would carry in the same solid fully disordered, at high temperature, and isn't the crystal's.", "An elastically stable crystal can still have unstable vibrations.", "The values leave out spin–orbit coupling.", "The remaining notes are on the crystal's structure and ground state.", "With spin–orbit coupling a gap in r²SCAN is usually too narrow, so it needn't be nearer the real one than the gap without."], "caution": "The crystal's structure or ground state is in some doubt; see the notes after the results.", "structure": {"cell": {"a": 9.204, "b": 8.69, "c": 9.565, "beta": 103.48}, "sites": [["K", "4e", 0.1396, 0.1025, 0.2982], ["Bi", "4e", 0.3497, 0.5911, 0.2994], ["N", "4e", 0.1746, 0.6997, 0.5415], ["Cl", "4e", 0.1418, 0.0778, 0.641], ["Cl", "4e", 0.3646, 0.1411, 0.9782], ["Cl", "4e", 0.4596, 0.5469, 0.814], ["O", "4e", 0.1151, 0.6244, 0.4322], ["O", "4e", 0.1217, 0.7987, 0.1503], ["O", "4e", 0.2927, 0.7254, 0.0421]], "relaxed_in": "r²SCAN", "starting_structure": "a calculated one from the Materials Project"}, "values": {"bulk_modulus_GPa": 19.6, "shear_modulus_GPa": 8.7, "young_modulus_GPa": 22.8, "poisson_ratio": 0.31, "elastically_stable": true, "elastic_constants_GPa": {"C11": 31.5, "C12": 14.0, "C13": 11.1, "C22": 25.5, "C23": 15.7, "C33": 40.6, "C44": 10.4, "C55": 6.6, "C66": 10.1, "C15": 2.9, "C25": -0.5, "C35": -0.2, "C46": -0.7}, "density_g_per_cm3": 3.72, "hydrostatic_bulk_modulus_GPa": 19.4, "bulk_modulus_bounds_GPa": [19.4, 19.9], "shear_modulus_bounds_GPa": [8.2, 9.2], "universal_anisotropy_index": 0.63, "bulk_over_shear_modulus": 2.26, "young_moduli_along_x_y_z_GPa": [22.1, 15.8, 30.7], "linear_compressibilities_along_x_y_z_per_TPa": [18.6, 22.1, 11.0], "longitudinal_sound_speed_km_per_s": 2.9, "transverse_sound_speed_km_per_s": 1.53, "mean_sound_speed_km_per_s": 1.71, "debye_temperature_K": 186, "minimum_lattice_thermal_conductivity_W_per_m_K": 0.44}, "ground_state": {"method": "r²SCAN", "program": "dft", "energy_above_hull_meV_per_atom": 0, "magnetic_order": "none"}, "notes_on_the_results": {"notes": ["The remaining notes are on the crystal's structure and ground state.", "The crystal's relaxation moved far from the starting structure.", "The ground state's band edges weren't searched for again with spin–orbit coupling, so its gap with that may be too wide.", "Without spin–orbit coupling, a wide gap in r²SCAN of an oxide of Bi is typically within about 10% of the measured edge of absorption."]}, "run_times": {"this_property": ["r²SCAN relaxation in a fixed cell for the elastic constants, 9 runs (36 atoms, 24 k-points): from 33 s (5 steps) to 64 s (9 steps) on 16 vCPUs (AMD EPYC), summing to 7.5 min."]}}